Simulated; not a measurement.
{"formula": "LaCuAu3", "space_group": "Cmcm", "property": "plasma frequency and Fermi velocity", "method": {"name": "r²SCAN", "program": "The DFT code and BoltzTraP2 26.3.1", "known_error": "In our tests on 28 metals, its plasma frequencies missed the measured ones by 13% in the median and were mostly too high, most of all in the magnets Fe and FeSn, at 1.7 and 2.6 times the measured."}, "notes": ["BoltzTraP2 interpolated the bands from 1184 irreducible k-points. The sums over the Fermi surface are at 300 K, without spin–orbit coupling. The plasma frequency is Drude's, unscreened. All electrons are taken to have one mean free path λ, which isn't calculated. Correlations that make electrons heavier are left out."], "values": {"plasma_frequency_eV": 4.29, "rms_fermi_velocity_1e5_m_per_s": 6.33, "resistivity_times_mean_free_path_1e-16_ohm_m2": 17.7, "lowest_plasma_frequency_eV": 4.15, "highest_plasma_frequency_eV": 4.52, "resistivity_times_mean_free_path_along_best_axis_1e-16_ohm_m2": 16.9, "resistivity_times_mean_free_path_along_worst_axis_1e-16_ohm_m2": 18.4}, "structure": {"cell": {"a": 6.644, "b": 10.504, "c": 6.008}, "sites": [["La", "4c", 0, 0.2231, 0.25], ["Cu", "4c", 0, 0.9189, 0.25], ["Au", "4c", 0, 0.6824, 0.25], ["Au", "8e", 0.2847, 0, 0]], "relaxed_in": "r²SCAN", "starting_structure": "a calculated one from the Alexandria database"}, "ground_state": {"method": "r²SCAN", "program": "dft", "energy_above_hull_meV_per_atom": 100, "magnetic_order": "none"}, "notes_on_the_results": {"notes": ["The plasma frequency is 4.52 eV along a, 4.18 along c and 4.15 along b, with a root mean square of 4.29. On their own k-mesh, these sums have 0.37 states per eV and atom at the Fermi level.", "The resistivity times λ is 16.9 × 10⁻¹⁶ Ω m² along a, 17.8 along c and 18.4 along b, with a harmonic mean of 17.7."]}, "run_times": {"this_property": ["r²SCAN single point with band energies, 8 runs (10 atoms, 240 k-points): from 10 s (bands at 72 k-points) to 34 s (bands at 592 k-points) on 16 vCPUs, summing to 2.2 min.", "BoltzTraP2, band interpolation and Boltzmann transport, 4 runs (10 atoms, 6 bands): from 5 s (72 irreducible k-points) to 10 s (1,184 irreducible k-points) on 4 vCPUs (Intel Xeon), summing to 28 s.", "Together these used 37 vCPU-minutes."]}}